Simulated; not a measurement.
{"material": "amorphous SiO₂/largely crystalline HfO₂ with an oxide layer of 50% Hg and 50% Sn", "family": "dipole layers between amorphous silica and largely crystalline hafnia", "design": {"dopant": "Hg", "codopant": "Sn", "share": 50}, "added_cations_1e14_per_cm2": {"Hg": 3.63, "Sn": 3.63}, "method": "Learned potentials made this structure. NEP89 quenched the two films, and PET-MAD relaxed them, and then, with every mass set to 25 u, melted the middle of the stack at 5000 K, held it at 3200 K for 4.5 ps, cooled it to 1400 K in 9 ps and then to 100 K, and relaxed it. r²SCAN at 500 eV (PAW, Γ point, dipole correction) then relaxed it for up to 12 steps, towards 0.12 eV/Å. Atoms tagged 0 stayed where the potentials put them, and those tagged 2 moved as one body. The undoped stacks' and crystalline oxides' values were calculated beforehand in the DFT code, with the same PAW files. A threshold shift is the vacuum step of a blank, which is the same stack with a layer of HfO₂, less this stack's.", "check_against_measurements": "This method missed its check: for six elements, differences between mean shifts were 0.32 V off, where 0.25 was allowed and predicting no change gives 0.44. That supports a large change's direction, and not its size. The other quantities are unchecked. No measured shift was compared for Hg. No measured shift was compared for Sn.", "limits": "There is no silicon channel, gate metal or fixed charge, and the layer was put at the interface by hand. The potentials have no explicit long-range electrostatics. PET-MAD's energies favour large dipoles more than r²SCAN's do, so it probably exaggerates differences between layers. The slab's free faces can set its gap. The melt's height is fixed by an assumed volume for each oxide, which the added thickness mostly repeats.", "note": "This is one small glass. Its step scatters from glass to glass by 0.6 to 1.2 V, depending on the layer, so only the mean of many is a prediction. A state's shares are as the DFT code divides it among the atoms, and another division would give other shares.", "zero_of_the_shifts": "The blank only adds HfO₂ to HfO₂, which should shift nothing, yet its vacuum step lies 0.26 ± 0.05 V from that of the stack with no layer, for an unknown cause. So the zero of these shifts is unsure by about that much, and those from the blank were mostly more negative than the measured ones.", "threshold_shift_of_all_cells_V": {"mean": -0.387, "standard_error": 0.074, "cells": 104, "mean_from_the_stack_with_no_layer": -0.126}, "r2SCAN": {"vacuum_step_hafnia_less_silica_eV": 0.551, "slab_gap_eV": 1.311, "highest_filled_state_shares": {"O": 0.81, "Si": 0.0, "Hf": 0.05, "Hg": 0.14, "Sn": 0.0}, "lowest_empty_state_shares": {"O": 0.5, "Si": 0.05, "Hf": 0.0, "Hg": 0.45, "Sn": 0.0}, "threshold_shift_V": -2.169, "largest_force_left_eV_per_angstrom": 0.137, "dopants": {"Hg": {"effective_coordination_number": 3.05, "oxygen_bond_angstrom": 2.168, "share_of_its_oxygens_on_Si": 0.43, "share_of_its_oxygens_on_Hf": 0.5}, "Sn": {"effective_coordination_number": 5.08, "oxygen_bond_angstrom": 2.031, "share_of_its_oxygens_on_Si": 0.44, "share_of_its_oxygens_on_Hf": 0.44}}, "Si_O_Si_bridges": 42, "oxygens_on_one_Si": 12, "O_O_bonds": 0}, "structure_from_the_learned_potentials": {"cell_angstrom": [10.5, 10.5, 30.0], "elements": "O O O O O O Si Si O Si Si O Si Si O O O Si O O O O O Si O Si O O O O O O Si O O Si Si Si O Si O O O O Si O O O Si O O Si Si Si O Si O O O Si O Si O O O Si O O O Si O O O Hf O Hf O O Hf O O O O O Hf Hf O O O O O O Hf O Hf O O O O Hf O O O O O O Hf Hf Hf Hf O O Hf O O O Hf Hf O O O Hf O O O Hf Hf Hf O Hf O O O Hf Hf O O Hf O O O O O Hf Hg O Sn Hg Sn O O O Hg O O O O Sn Sn Hg O O O O", "tags": "01001011010111000000111110000110010111011001010100001110001000111111111121122112221212221211211211112221111212112222212221212222212112111211211111111111111111111111", "positions_angstrom": [[6.141, 8.973, 7.792], [0.5, 3.629, 12.808], [9.391, 1.949, 9.552], [10.166, 5.298, 6.746], [0.816, 7.666, 10.381], [6.963, 2.756, 8.904], [8.398, 3.233, 9.737], [0.256, 8.798, 14.247], [1.742, 6.793, 5.974], [4.791, 8.648, 10.806], [8.683, 5.002, 7.352], [8.833, 0.266, 11.605], [9.556, 4.328, 12.48], [8.696, 0.317, 13.224], [5.403, 3.307, 6.946], [3.148, 7.397, 8.15], [1.824, 9.548, 8.475], [3.17, 6.574, 6.746], [3.683, 3.306, 8.924], [4.172, 9.455, 9.541], [6.392, 8.805, 10.755], [8.336, 3.169, 18.118], [6.603, 7.523, 12.956], [2.879, 2.746, 10.25], [4.441, 7.033, 10.544], [0.199, 6.823, 6.496], [8.494, 9.266, 7.068], [4.538, 7.1, 6.017], [6.724, 8.22, 5.496], [4.023, 2.443, 11.407], [1.95, 2.376, 14.587], [7.877, 6.436, 7.13], [0.592, 8.653, 9.062], [2.015, 1.361, 10.318], [10.077, 9.801, 9.545], [9.022, 0.417, 10.024], [10.271, 7.299, 11.666], [5.156, 8.038, 13.613], [7.638, 0.006, 9.306], [7.277, 7.665, 11.501], [0.62, 7.904, 15.531], [3.407, 5.007, 6.997], [8.854, 4.558, 8.925], [1.827, 3.958, 10.538], [5.357, 8.448, 6.435], [8.731, 4.612, 13.848], [4.016, 9.436, 6.777], [7.359, 2.454, 15.503], [8.147, 7.855, 6.286], [7.968, 3.675, 6.666], [6.979, 1.038, 6.958], [7.304, 10.127, 7.779], [4.541, 3.566, 12.45], [5.533, 5.783, 10.369], [5.751, 3.053, 13.393], [4.506, 4.257, 7.913], [0.11, 7.644, 7.898], [5.345, 5.358, 8.826], [4.329, 8.837, 12.356], [3.329, 9.028, 8.225], [9.567, 7.525, 5.518], [6.842, 2.643, 7.294], [8.568, 3.601, 11.338], [7.15, 0.704, 13.572], [4.349, 6.747, 14.162], [6.31, 1.867, 14.372], [5.136, 4.735, 11.492], [9.241, 9.421, 13.931], [7.026, 6.307, 10.63], [1.752, 3.832, 13.859], [8.841, 8.003, 11.422], [9.676, 1.492, 13.681], [10.327, 3.747, 24.502], [3.495, 9.712, 19.054], [6.848, 0.235, 20.86], [10.325, 10.437, 22.976], [5.075, 9.319, 22.689], [6.689, 5.481, 20.825], [5.078, 6.948, 20.295], [5.074, 6.597, 22.49], [5.076, 4.067, 22.68], [6.823, 3.748, 24.499], [10.048, 5.185, 16.837], [8.575, 9.322, 22.684], [5.048, 1.779, 20.368], [6.825, 5.186, 22.97], [10.328, 6.553, 24.442], [10.323, 1.304, 24.453], [5.042, 3.184, 18.727], [1.574, 9.317, 22.685], [10.405, 5.396, 20.809], [3.274, 5.497, 20.673], [1.574, 7.845, 24.073], [3.431, 0.246, 20.849], [3.397, 4.347, 18.91], [8.576, 4.072, 22.687], [6.935, 10.334, 17.01], [10.388, 8.009, 20.637], [5.124, 0.47, 18.855], [1.289, 6.119, 16.438], [5.083, 1.346, 22.492], [8.575, 6.6, 22.487], [3.322, 8.993, 24.504], [8.55, 8.413, 18.817], [3.102, 8.017, 20.116], [5.21, 8.451, 18.808], [6.757, 4.388, 19.013], [1.575, 2.598, 24.078], [8.602, 7.018, 20.388], [5.074, 7.846, 24.076], [5.156, 5.698, 18.775], [2.965, 5.28, 17.125], [10.327, 5.184, 22.97], [3.326, 6.551, 24.445], [1.58, 6.594, 22.487], [10.323, 8.994, 24.5], [3.325, 10.431, 22.975], [8.591, 1.661, 20.493], [6.824, 6.554, 24.444], [6.825, 8.995, 24.502], [8.576, 1.352, 22.492], [1.475, 1.718, 20.308], [1.577, 4.065, 22.683], [6.932, 4.964, 16.703], [3.326, 3.745, 24.501], [3.326, 5.183, 22.971], [8.574, 7.85, 24.072], [5.077, 2.6, 24.074], [3.328, 1.303, 24.445], [6.89, 9.553, 19.18], [1.571, 1.345, 22.495], [9.871, 2.667, 16.192], [8.5, 5.557, 19.032], [6.825, 10.438, 22.977], [10.253, 4.446, 18.91], [10.309, 0.431, 20.929], [9.969, 0.118, 16.464], [8.576, 2.599, 24.079], [1.65, 0.243, 18.906], [8.453, 0.564, 18.851], [6.83, 1.305, 24.453], [1.558, 3.381, 18.767], [3.274, 2.75, 20.491], [1.458, 6.866, 20.438], [1.701, 0.615, 12.201], [1.378, 5.074, 14.78], [0.444, 1.291, 15.201], [10.4, 9.514, 18.697], [8.599, 4.211, 15.826], [3.408, 9.729, 17.012], [6.838, 8.027, 20.643], [6.892, 2.83, 20.438], [5.469, 5.813, 15.586], [0.569, 7.903, 12.907], [5.524, 9.01, 14.798], [1.025, 6.168, 18.597], [10.164, 2.85, 20.242], [8.393, 1.348, 17.017], [5.102, 10.223, 16.266], [2.395, 5.872, 10.344], [5.012, 1.308, 15.121], [3.229, 4.126, 13.208], [1.267, 10.154, 14.082], [10.043, 5.728, 11.743]]}, "structure_after_r2SCAN": {"cell_angstrom": [10.5, 10.5, 30.0], "elements": "O O O O O O Si Si O Si Si O Si Si O O O Si O O O O O Si O Si O O O O O O Si O O Si Si Si O Si O O O O Si O O O Si O O Si Si Si O Si O O O Si O Si O O O Si O O O Si O O O Hf O Hf O O Hf O O O O O Hf Hf O O O O O O Hf O Hf O O O O Hf O O O O O O Hf Hf Hf Hf O O Hf O O O Hf Hf O O O Hf O O O Hf Hf Hf O Hf O O O Hf Hf O O Hf O O O O O Hf Hg O Sn Hg Sn O O O Hg O O O O Sn Sn Hg O O O O", "tags": "01001011010111000000111110000110010111011001010100001110001000111111111121122112221212221211211211112221111212112222212221212222212112111211211111111111111111111111", "positions_angstrom": [[6.141, 8.973, 7.792], [0.415, 3.646, 12.764], [9.391, 1.949, 9.552], [10.166, 5.298, 6.746], [0.806, 7.686, 10.369], [6.963, 2.756, 8.904], [8.396, 3.232, 9.735], [0.197, 9.084, 14.087], [1.742, 6.793, 5.974], [4.819, 8.705, 10.798], [8.683, 5.002, 7.352], [8.834, 0.34, 11.586], [9.495, 4.411, 12.45], [8.608, 0.465, 13.189], [5.403, 3.307, 6.946], [3.148, 7.397, 8.15], [1.824, 9.548, 8.475], [3.17, 6.574, 6.746], [3.683, 3.306, 8.924], [4.172, 9.455, 9.541], [6.415, 8.767, 10.672], [7.998, 3.752, 17.767], [6.562, 7.695, 12.994], [2.728, 2.812, 10.16], [4.435, 7.077, 10.582], [0.199, 6.823, 6.496], [8.494, 9.266, 7.068], [4.538, 7.1, 6.017], [6.724, 8.22, 5.496], [3.766, 2.448, 11.392], [1.84, 2.729, 14.758], [7.877, 6.436, 7.13], [0.592, 8.653, 9.062], [1.842, 1.447, 10.133], [10.077, 9.801, 9.545], [9.024, 0.423, 10.012], [10.261, 7.362, 11.642], [5.028, 8.108, 13.54], [7.638, 0.006, 9.306], [7.249, 7.68, 11.544], [0.6, 8.31, 15.416], [3.407, 5.007, 6.997], [8.854, 4.558, 8.925], [1.709, 4.059, 10.401], [5.357, 8.448, 6.435], [8.634, 4.812, 13.747], [4.016, 9.436, 6.777], [7.092, 2.743, 15.284], [8.147, 7.855, 6.286], [7.968, 3.675, 6.666], [6.979, 1.038, 6.958], [7.304, 10.127, 7.779], [4.368, 3.584, 12.367], [5.499, 5.802, 10.367], [5.632, 3.101, 13.197], [4.506, 4.257, 7.913], [0.11, 7.644, 7.898], [5.345, 5.358, 8.826], [4.371, 9.062, 12.298], [3.329, 9.028, 8.225], [9.567, 7.525, 5.518], [6.842, 2.643, 7.294], [8.536, 3.646, 11.313], [7.047, 0.793, 13.468], [4.114, 6.807, 13.67], [6.135, 1.938, 14.216], [4.953, 4.7, 11.351], [9.149, 9.568, 13.862], [6.98, 6.268, 10.75], [1.623, 4.039, 13.815], [8.807, 8.01, 11.413], [9.523, 1.66, 13.696], [9.99, 4.742, 24.147], [3.088, 10.653, 18.683], [6.502, 1.19, 20.516], [9.988, 11.432, 22.622], [4.739, 10.314, 22.335], [6.409, 6.429, 20.414], [4.721, 7.82, 19.913], [4.738, 7.592, 22.136], [4.739, 5.063, 22.326], [6.486, 4.743, 24.145], [9.84, 5.647, 16.563], [8.238, 10.318, 22.329], [4.768, 2.638, 20.019], [6.488, 6.181, 22.616], [9.991, 7.548, 24.087], [9.986, 2.299, 24.099], [4.721, 3.983, 18.38], [1.237, 10.313, 22.33], [10.08, 6.361, 20.46], [2.967, 6.434, 20.368], [1.238, 8.84, 23.719], [3.014, 1.206, 20.49], [3.093, 5.139, 18.685], [8.239, 5.068, 22.333], [6.67, 10.828, 16.762], [10.072, 8.869, 20.091], [4.782, 1.268, 18.544], [1.096, 6.504, 16.132], [4.746, 2.342, 22.138], [8.238, 7.595, 22.133], [2.985, 9.988, 24.149], [8.026, 9.05, 18.493], [2.803, 8.943, 19.751], [4.887, 9.272, 18.232], [6.449, 5.178, 18.613], [1.238, 3.594, 23.724], [8.155, 7.784, 19.994], [4.738, 8.842, 23.722], [4.81, 6.499, 18.436], [2.865, 5.759, 16.67], [9.99, 6.179, 22.616], [2.989, 7.546, 24.091], [1.243, 7.59, 22.133], [9.987, 9.99, 24.146], [2.988, 11.427, 22.621], [8.279, 2.517, 20.122], [6.488, 7.549, 24.09], [6.489, 9.991, 24.148], [8.239, 2.347, 22.138], [1.205, 2.589, 19.978], [1.24, 5.06, 22.329], [6.67, 5.492, 16.396], [2.99, 4.74, 24.146], [2.989, 6.178, 22.616], [8.238, 8.845, 23.718], [4.74, 3.595, 23.72], [2.991, 2.298, 24.09], [6.547, 10.342, 18.906], [1.234, 2.34, 22.141], [9.648, 3.001, 16.023], [8.219, 6.268, 18.656], [6.489, 11.433, 22.623], [10.004, 5.257, 18.686], [10.021, 1.314, 20.547], [9.743, 0.426, 16.358], [8.239, 3.594, 23.724], [1.395, 1.281, 18.447], [8.202, 1.199, 18.613], [6.493, 2.3, 24.098], [1.271, 4.162, 18.472], [3.009, 3.696, 20.211], [1.19, 7.743, 20.076], [1.525, 0.762, 12.023], [1.204, 5.426, 14.47], [0.341, 1.589, 15.201], [10.182, 10.209, 18.439], [8.329, 4.569, 15.738], [2.952, 10.409, 16.664], [6.372, 8.936, 20.373], [6.599, 3.73, 20.077], [4.814, 5.936, 15.535], [0.538, 8.098, 12.829], [5.213, 8.85, 14.932], [0.992, 6.788, 18.267], [9.846, 3.745, 19.993], [8.14, 1.763, 16.744], [4.829, 10.316, 16.165], [2.497, 5.89, 10.707], [4.822, 1.282, 14.819], [3.1, 4.227, 13.126], [1.148, 10.459, 13.907], [10.086, 5.786, 11.726]]}, "run_times": ["melt and quench of 2 cells with the learned potential PET-MAD, 64 runs (164 atoms): 2,399 to 5,592 s each on 4 vCPUs (AMD EPYC, Intel Xeon).", "r²SCAN relaxation, 123 runs (164 atoms): 128 to 1,615 s each on 16 vCPUs (AMD EPYC, Intel Xeon).", "HSE06 single point, 4 runs (164 atoms): 412 to 1,012 s each on 16 vCPUs (AMD EPYC, Intel Xeon)."]}